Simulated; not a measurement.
{"title": "GaCl(g) → GaCl*, on H-covered AlN(000-1)", "sort": "adsorption of a growth species", "process": "epitaxy on AlN from the vapour, or its doping, pretreatment or contamination", "equation": "GaCl(g) → GaCl*", "surface": "H-covered AlN(000-1): the face that ends in N. Three top atoms in four bear H. In the equation, * marks a group on the surface.", "molecules": ["gallium monochloride"], "series": [{"series": "adsorption of a growth species, as the crystal changes (reaction: GaCl(g) → GaCl*; face: (000-1); cover: H; with one top atom in four uncovered)", "what_changes": "the crystal", "here": "AlN"}, {"series": "adsorption of a growth species, as the face changes (reaction: GaCl(g) → GaCl*; crystal: AlN; cover: H)", "what_changes": "the face", "here": "(000-1), with one top atom in four uncovered"}, {"series": "adsorption of a growth species, as the reaction changes (crystal: AlN; face: (000-1); cover: H; with one top atom in four uncovered)", "what_changes": "the reaction", "here": "GaCl(g) → GaCl*"}], "method": {"slab": "The slab has 8 atomic layers, and was built at the bulk's r²SCAN+rVV10 lattice constants. Its lowest two layers are held, as is the underside's ending of H on three dangling bonds in four and NH₃ on the fourth. The top's reconstruction and cover were chosen, and weren't tested against others. For this record DFT relaxed all but the 45 held atoms of the slab's 126 (Al₄₈N₅₁H₂₇), in a periodic cell of 10.75 by 10.75 Å at 120° (1.00 nm²) that is 25 Å high.", "dft": "Plane-wave PAW DFT in our DFT code, with a cutoff of 510 eV (around which the plane waves fade out), a 2×2 mesh of k-points shifted from Γ by 0.5 and 0.5 of a step, Gaussian smearing of 0.02 eV and a dipole correction. Each gas is one molecule in a box, at the same cutoff. Structures were converged on r²SCAN+rVV10's own forces, to 0.03 eV/Å unless a doubt says otherwise, by our optimiser, in which a learned potential only chooses the next point. Each energy is then a single point with a search for lower electronic states, magnetic ones included. The values in HSE06-D3(BJ), rev-vdW-DF2, RPBE and ωB97M-V are such single points on r²SCAN+rVV10's structures, and not those methods' own minima or saddles. RPBE has no dispersion term, so can put a state that dispersion binds, as it does a large adsorbed molecule, far too high.", "search": "Where a state's sites or forms were searched, that was done with the potential PET-MAD (PET-MAD-S 1.6, learned from r²SCAN without spin), with D3(BJ) added. DFT relaxed the lowest few, and its lowest is given, passing over any that were seen to have split or swapped atoms. A lower form may exist."}, "known_errors": ["This sort of step hasn't been checked against measurements. Where 17 of our saddles' energies from the gas were set against experiments, mostly for small molecules on silicon and metals, r²SCAN+rVV10 was off by 0.38 eV on average (70% of their mean size), and too low in 16. On the same structures the error was 0.30 eV (55%) in rev-vdW-DF2, 0.28 eV (51%) in RPBE.", "On our structures, mostly of non-metals, VASP's single points repeated 133 of r²SCAN+rVV10's barriers to 0.008 eV on average (1% of their mean size), and 159 reaction energies to 0.012 eV (1%). A finer k-mesh moved such values by under 0.01 eV on average (under 1%), and by 0.17 eV at most.", "Energies are electronic ones, extrapolated to no smearing, with no zero-point, thermal or entropy terms and no spin–orbit coupling. They hold for this slab and coverage, and the slab's size wasn't varied for this case."], "values": [{"quantity": "adsorption energy", "definition": "The energy with the molecule in the lowest place that was found, less that of the surface and the molecule apart, so it's negative where it binds. No path from the gas was calculated. Forms in which it takes a covering atom from the surface, which can lie lower, were passed over.", "eV": {"r²SCAN+rVV10": -1.49, "HSE06-D3(BJ)": -1.62, "rev-vdW-DF2": -1.26, "RPBE": -0.62, "ωB97M-V": -1.41}, "agreement": "The slab's 4 methods with dispersion agree on the sign, and span 0.36 eV, or 24% of r²SCAN+rVV10's value. RPBE, without dispersion, has the same sign as r²SCAN+rVV10."}], "states": {"about": "All of these are r²SCAN+rVV10's, unless a key names another method. An atom's number is its place in the cell, and a bonded neighbour is any atom within about 1.3 times the sum of the covalent radii, which at a saddle can be a mere contact. A slab's gap and edges are those of the whole thin slab at its k-points, surface states and underside included, so they aren't the material's own. Those points omit Γ, so they can overstate even the slab's gap, and serve only to compare states. Where a molecule has no bound empty level, its LUMO is a state of its box. The dipole is the whole cell's, and is positive where its positive end is on top.", "each": [{"state": "the surface", "formula": "Al₄₈N₅₁H₂₇", "forms_relaxed_by_dft": 1, "gap_eV": {"r²SCAN+rVV10": 3.65, "HSE06-D3(BJ)": 4.1}, "band_edges_from_the_vacuum_eV": {"r²SCAN+rVV10": {"highest_filled": -4.3, "lowest_empty": -0.66}, "HSE06-D3(BJ)": {"highest_filled": -4.79, "lowest_empty": -0.68}}, "dipole_e_Å": 1.0}, {"state": "GaCl in the gas", "formula": "GaCl", "bonded_neighbours_Å": {"Ga1": "Cl2 2.20", "Cl2": "Ga1 2.20"}, "bader_charges_e": {"Ga1": 0.65, "Cl2": -0.65}, "homo_lumo_gap_eV": {"r²SCAN+rVV10": 4.64, "HSE06-D3(BJ)": 5.15}}, {"state": "GaCl on the surface", "formula": "Al₄₈GaN₅₁H₂₇Cl", "forms_relaxed_by_dft": 3, "bonded_neighbours_Å": {"Ga127": "N6 2.10, Cl128 2.36", "Cl128": "Ga127 2.36"}, "bader_charges_e": {"Ga127": 0.58, "Cl128": -0.72}, "gap_eV": {"r²SCAN+rVV10": 2.95, "HSE06-D3(BJ)": 3.52}, "band_edges_from_the_vacuum_eV": {"r²SCAN+rVV10": {"highest_filled": -5.48, "lowest_empty": -2.53}, "HSE06-D3(BJ)": {"highest_filled": -5.76, "lowest_empty": -2.24}}, "dipole_e_Å": 0.17, "positions_Å": "N6 7.17 3.10 16.38; Ga127 7.34 2.82 18.46; Cl128 6.20 4.78 19.12"}]}, "run_times": ["relaxations with the learned potential PET-MAD and D3(BJ) (128 atoms): 156 s on 8 vCPUs (AMD EPYC).", "r²SCAN+rVV10 relaxation in our DFT code, with the learned potential PET-MAD choosing the steps, 4 runs (126 to 128 atoms): 39 to 137 s each on 16 vCPUs (AMD EPYC, Intel Xeon).", "r²SCAN+rVV10 single point in our DFT code, with a search for lower electronic states, 4 runs (126 to 128 atoms): 87 to 418 s each on 16 vCPUs (AMD EPYC, Intel Xeon).", "rev-vdW-DF2 single point in our DFT code, with a search for lower electronic states, 2 runs (126 to 128 atoms): 74 to 146 s each on 16 vCPUs (AMD EPYC 9755, Intel Xeon).", "RPBE single point in our DFT code, with a search for lower electronic states, 2 runs (126 to 128 atoms): 33 to 39 s each on 16 vCPUs (AMD EPYC).", "HSE06-D3(BJ) single point in our DFT code, with a search for lower electronic states, 2 runs (126 to 128 atoms): 264 to 430 s each on 16 vCPUs (AMD EPYC, AMD EPYC 9755).", "ωB97M-V single point in our DFT code, with a search for lower electronic states, 2 runs (126 to 128 atoms): 1,314 to 1,902 s each on 16 vCPUs (AMD EPYC, Intel Xeon 6975P-C).", "r²SCAN+rVV10 relaxation of a molecule in our DFT code, with the learned potential PET-MAD choosing the steps (2 atoms): 15 s on 8 vCPUs (AMD EPYC).", "r²SCAN+rVV10 single point of a molecule in our DFT code, with a search for lower electronic states (2 atoms): 13 s on 8 vCPUs (AMD EPYC).", "rev-vdW-DF2 single point of a molecule in our DFT code, with a search for lower electronic states (2 atoms): 8 s on 8 vCPUs (AMD EPYC).", "RPBE single point of a molecule in our DFT code, with a search for lower electronic states (2 atoms): 5 s on 8 vCPUs (AMD EPYC).", "HSE06-D3(BJ) single point of a molecule in our DFT code, with a search for lower electronic states (2 atoms): 11 s on 8 vCPUs (AMD EPYC).", "ωB97M-V single point of a molecule in our DFT code, with a search for lower electronic states (2 atoms): 25 s on 8 vCPUs (AMD EPYC)."]}